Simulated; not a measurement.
{"formula": "C10H9AuBrNS", "space_group": "P-1", "property": "band gap", "method": {"name": "HSE06, without phonons or spin–orbit coupling, but for the values that name the coupling", "program": "dft", "known_error": ""}, "notes": ["HSE06's band edges were sought on its k-mesh, at points where the ground state's bands lie at or near their edges, and where its own levels pointed to a narrower gap. So a place that symmetry doesn't fix is usually taken from those bands, and is only rough.", "The change that spin–orbit coupling makes to the gap is from HSE06 made self-consistent with it.", "Coordinates of k are in the reciprocal axes of the conventional cell."], "caution": "The crystal's structure or ground state is in some doubt; see the notes after the results.", "values": {"band_gap_eV": 3.9, "gap_type": "indirect, but nearly direct", "valence_top_at": "near k = (0.29, −0.5, 0.17)", "conduction_bottom_at": "near k = (0.32, −0.52, 0.39)", "least_direct_gap_eV": 3.92, "least_direct_gap_at": "near k = (0.28, −0.49, 0.33)", "band_gap_with_spin_orbit_eV": 3.84, "least_direct_gap_with_spin_orbit_eV": 3.85}, "structure": {"cell": {"a": 7.678, "b": 7.856, "c": 9.624, "alpha": 97.52, "beta": 94.46, "gamma": 110.45}, "sites": [["N", "2i", 0.0569, 0.3121, 0.1644], ["H", "2i", 0.0399, 0.8425, 0.6773], ["H", "2i", 0.0614, 0.8437, 0.3075], ["H", "2i", 0.071, 0.4582, 0.664], ["H", "2i", 0.1504, 0.3692, 0.3783], ["H", "2i", 0.2796, -0.0136, 0.8451], ["H", "2i", 0.3301, 0.8272, 0.5965], ["H", "2i", 0.3713, 0.6069, 0.5841], ["H", "2i", 0.3537, 0.1028, 0.2995], ["H", "2i", 0.4613, 0.1745, 0.0711], ["Au", "2i", 0.4279, 0.6176, 0.2597], ["C", "2i", 0.0159, 0.3022, 0.3109], ["C", "2i", 0.0059, 0.7673, 0.0798], ["C", "2i", 0.0673, 0.8069, 0.9502], ["C", "2i", 0.109, 0.8722, 0.2071], ["C", "2i", 0.1177, 0.6032, 0.6541], ["C", "2i", 0.2099, 0.4386, 0.132], ["C", "2i", 0.2323, 0.9535, 0.9449], ["C", "2i", 0.2817, 0.6837, 0.6099], ["C", "2i", 0.2731, 1.0182, 0.2014], ["C", "2i", 0.3332, 0.0586, 0.0721], ["S", "2i", 0.2066, 0.4181, 0.9523], ["Br", "2i", 0.2909, 0.1758, 0.5889]], "relaxed_in": "r²SCAN+rVV10", "starting_structure": "a measured one from the Crystallography Open Database"}, "ground_state": {"method": "r²SCAN+rVV10", "program": "dft", "energy_above_hull_meV_per_atom": 246, "band_gap_eV": 3.16, "band_gap_with_spin_orbit_eV": 3.08, "magnetic_order": "none"}, "notes_on_the_results": {"notes": ["At their nearest, the two edges' k-points lie 0.15 Å⁻¹ apart.", "The remaining notes are on the crystal's structure and ground state.", "The crystal's relaxation moved far from the starting structure."]}, "run_times": {"this_property": ["HSE06 single point with band energies, 2 runs (46 atoms): 20 s (8 k-points, bands at 3 k-points) and 21 s (12 k-points, bands at 9 k-points) on 16 vCPUs.", "HSE06+SOC single point with band energies (46 atoms, 8 k-points, bands at 3 k-points): 2.0 min on 32 vCPUs (Intel Xeon).", "Together these used 74 vCPU-minutes."]}}